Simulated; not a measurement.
{"formula": "Cu3SnS4", "space_group": "P-43m", "property": "orbital make-up of the electronic states", "method": {"name": "r²SCAN, with Löwdin's projections of the states", "program": "our DFT code", "known_error": "In our tests on 61 crystals, our DFT code and VASP agreed within 0.05 eV on a centre and 1 point on a share nine times in ten, but another choice of orbitals often changes a share by 10 to 60% of itself, and typically moves a centre by 0.1 eV, or by 0.3 for an early metal's d and 0.7 for a metal's p."}, "notes": ["Our DFT code projects the states on free atoms' orbitals, made orthogonal by Löwdin's method, and our own script averages over energy, so counts and shares are approximate.", "A shell's centre is the mean energy of the middle 80% of its filled states, over all its element's atoms, and its marks are the means around their 10% and 90% points. Its count includes its share of the bonds, so a formally empty shell has one too.", "Energies are from the Fermi level, and states are counted down to −12 eV, or −17 for Sn 5s, Sn 5p and S 3p. A shell may have gaps between its marks, so its centre is a mean and needn't be a level. Weight in a distant band can pull a mark far out, and the centre too.", "Densities of states are of both spins, and are converged to about 5%, except beside narrow peaks and in dips. Those at the Fermi level are averaged over about 0.1 eV, so beside a steep edge they take in its tail.", "The rest of the states lies in shells that aren't named, such as most elements' outer s, or in no orbital, as between the atoms. Most metals' empty p shells aren't projected on, so their neighbours' counts and shares take in part of that weight.", "These states are calculated without spin–orbit coupling, which would split Sn 5p."], "structure": {"cell": {"a": 5.356}, "sites": [["Cu", "3c", 0, 0.5, 0.5], ["Sn", "1a", 0, 0, 0], ["S", "4e", 0.2627, 0.2627, 0.2627]], "relaxed_in": "r²SCAN", "starting_structure": "a calculated one, made by putting other elements into a structure from the Materials Project or the Crystallography Open Database and relaxing it with the learned potential PET-OMat"}, "values": {"filled_shells": {"Cu 3d": {"electrons_per_atom": 9.6, "centre_eV": -2.12, "lower_mark_eV": -4.1, "upper_mark_eV": -0.8}, "Sn 5s": {"electrons_per_atom": 1.2, "centre_eV": -8.74, "lower_mark_eV": -14.4, "upper_mark_eV": -4.1}, "Sn 5p": {"electrons_per_atom": 2.0, "centre_eV": null, "lower_mark_eV": null, "upper_mark_eV": -1.6}, "S 3p": {"electrons_per_atom": 4.8, "centre_eV": -3.89, "lower_mark_eV": -6.0, "upper_mark_eV": -0.7}}, "states_at_the_fermi_level_per_eV_per_atom": 0.5, "mean_states_per_eV_per_atom_in_ranges_from_the_fermi_level": {"−1.5 to 0 eV": 1.07, "−0.3 to 0 eV": 0.81, "0 to 0.3 eV": 0.32, "0 to 1.5 eV": 0.1}, "shares_at_the_fermi_level_percent": {"S 3p": 48, "Cu 3d": 47, "Sn 5p": 1, "the rest": 4}, "states_at_the_fermi_level_per_eV_per_atom_of_its_element": {"Cu 3d": 0.63, "Sn 5s": 0.01, "Sn 5p": 0.039, "S 3p": 0.48}}, "ground_state": {"method": "r²SCAN", "program": "our DFT code", "energy_above_hull_meV_per_atom": 0, "magnetic_order": "none"}, "notes_on_the_results": {"notes": ["Part of Sn 5p lies far down, among the s bands, which pull its lower mark down to −13.7 eV, and can pull its centre too, which comes out at −6.30 eV, so neither is given as a value.", "Within 1.5 eV of the Fermi level the density of states, per eV and atom and averaged over about 0.1 eV, is highest (1.89) at −1.40 eV. It stays above half of that from −1.63 to −0.98 eV, which reaches beyond those 1.5 eV. Within 1.5 eV of the Fermi level it is lowest (0.002) at +0.70 eV."]}, "run_times": {"this_property": ["Our DFT code, r²SCAN single point with density of states (8 atoms, 7×7×7 k-mesh, 12×12×12 k-mesh for the density of states): 25 s on 4 vCPUs (AMD EPYC)."]}}